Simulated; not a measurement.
{"formula": "DySI", "space_group": "Pmmn", "property": "orbital make-up of the electronic states", "method": {"name": "r²SCAN+rVV10, with Löwdin's projections of the states", "program": "our DFT code", "known_error": "In our tests on 61 crystals, our DFT code and VASP agreed within 0.05 eV on a centre and 1 point on a share nine times in ten, but another choice of orbitals often changes a share by 10 to 60% of itself, and typically moves a centre by 0.1 eV, or by 0.3 for an early metal's d and 0.7 for a metal's p."}, "notes": ["Our DFT code projects the states on free atoms' orbitals, made orthogonal by Löwdin's method, and our own script averages over energy, so counts and shares are approximate.", "A shell's centre is the mean energy of the middle 80% of its filled states, over all its element's atoms, and its marks are the means around their 10% and 90% points. Its count includes its share of the bonds, so a formally empty shell has one too.", "Energies are from the valence-band top, and states are counted down to −17 eV. A shell may have gaps between its marks, so its centre is a mean and needn't be a level. Weight in a distant band can pull a mark far out, and the centre too.", "The shares of the highest filled and the lowest empty state are means over any states that are degenerate with them. Those within 0.3 eV can differ, since a flatter band nearby can outweigh that state.", "The rest of the states lies in shells that aren't named, such as most elements' outer s, or in no orbital, as between the atoms. Most metals' empty p shells aren't projected on, so their neighbours' counts and shares take in part of that weight.", "The d shell of Dy is wide enough to take in part of the neighbours' states, so its weight in the filled states can be too high.", "These states are calculated without spin–orbit coupling, which would split I 5p.", "The remaining notes are on the crystal's structure and ground state.", "Dy is calculated as trivalent, with its 4f electrons held in the core, so their moment and levels are left out. Its PAW file is pslibrary's, regenerated with an added f projector that was set by agreement with VASP.", "The gap in r²SCAN+rVV10 is usually too narrow, but the 4f levels that are left out, above all Pr's and Tb's, can really lie inside a wide gap, and make the real one narrower still.", "With spin–orbit coupling a gap in r²SCAN+rVV10 is usually too narrow, so it needn't be nearer the real one than the gap without.", "The ground state's values with spin–orbit coupling are our DFT code's without it, plus the changes that VASP finds in r²SCAN, since our DFT code can't add it with our PAW files that hold 4f electrons in the core."], "caution": "The crystal's structure or ground state is in some doubt; see the notes after the results.", "structure": {"origin_choice": 2, "cell": {"a": 4.158, "b": 5.33, "c": 9.15}, "sites": [["Dy", "2a", 0.25, 0.25, 0.1219], ["S", "2b", 0.25, 0.75, 0.0717], ["I", "2b", 0.25, 0.75, 0.6379]], "relaxed_in": "r²SCAN+rVV10", "starting_structure": "a calculated one from the Materials Project"}, "values": {"filled_shells": {"Dy 5d": {"electrons_per_atom": 1.8, "centre_eV": null, "lower_mark_eV": null, "upper_mark_eV": -0.9}, "S 3p": {"electrons_per_atom": 4.7, "centre_eV": -1.93, "lower_mark_eV": -3.2, "upper_mark_eV": -0.7}, "I 5p": {"electrons_per_atom": 5.3, "centre_eV": -1.2, "lower_mark_eV": -2.4, "upper_mark_eV": -0.4}}, "shares_within_0.3_eV_of_the_valence_band_top_percent": {"I 5p": 69, "S 3p": 26, "Dy 5d": 4, "the rest": 1}, "shares_within_0.3_eV_of_the_conduction_band_bottom_percent": {"Dy 5d": 78, "S 3p": 8, "I 5p": 6, "the rest": 8}, "shares_of_the_highest_filled_state_percent": {"I 5p": 74, "S 3p": 23, "Dy 5d": 2, "the rest": 1}, "shares_of_the_lowest_empty_state_percent": {"Dy 5d": 73, "S 3p": 11, "the rest": 15}}, "ground_state": {"method": "r²SCAN+rVV10", "program": "our DFT code", "energy_above_hull_meV_per_atom": 0, "magnetic_order_without_4f_moments": "none"}, "notes_on_the_results": {"notes": ["Part of Dy 5d lies far down, among the s bands, which pull its lower mark down to −11.2 eV, and can pull its centre too, which comes out at −2.98 eV, so neither is given as a value.", "The remaining notes are on the crystal's structure and ground state.", "The ground state's band edges weren't searched for again with spin–orbit coupling, so its gap with that may be too wide."]}, "run_times": {"this_property": ["Our DFT code, r²SCAN+rVV10 single point with density of states (6 atoms, 90 k-points, 858-point k-mesh for the density of states): 12 s on 16 vCPUs (AMD EPYC)."]}}